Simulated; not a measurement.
{"material": "amorphous Ti₀.₇La₀.₃O₁.₅₉N₀.₁₈ on Si", "family": "amorphous insulators on silicon, germanium and other cubic channels", "design": {"channel": "Si", "host": "Ti", "guest": "La", "share": 0.3, "nitrogen": 0.1}, "what": "one periodic stack of amorphous Ti₀.₇La₀.₃O₁.₅₉N₀.₁₈ and Si(001), with two interfaces", "formula": "La12Ti28N8O78Si88", "method": "A stack is periodic, with two abrupt interfaces on Si(001), and has no native oxide, interlayer, hydrogen or fixed charge. The insulator has just enough extra anions to take the electrons of the faces' cut bonds. The insulator was melted and quenched between the faces by the learned potential PET-MAD, with every mass set to 25 u, under restraints that keep the channel whole, its back bonds free of anions, the anions apart and the film unpolarised. Then r²SCAN relaxed it for up to about eight steps at one k-point, with the channel's inner planes held, and lined up the two sides by the potentials at their atoms. The insulator's edges are medians over 6 cells of the glass alone, which PET-MAD quenched and r²SCAN relaxed. They are from PBE0 with 1/ε∞ of exact exchange, in one snapshot of PET-MAD's zero-point and 300 K vibrations. The channel's edges are HSE06's at r²SCAN's lattice, with the valence edge raised as spin–orbit coupling raises r²SCAN's. The code is our DFT code, but for the channel's lattice and spin–orbit shift and the glass's ε∞, which are VASP's.", "check_against_measurements": {"summary": "This method failed its check, against internal photoemission from one group on 12 channels and photoemission from seven groups on silicon. Between channels, a change in the insulator's conduction edge over the channel's valence edge was 0.68 eV off (root mean square), where 0.5 was allowed and predicting no change gives 0.70. A change of insulator was 0.69 eV off for electrons, against 0.64, and 0.87 for holes, against 0.92. Without silica, both were about twice as far off as predicting no change. Against internal photoemission, the conduction edges of insulators other than silica lay 0.5 eV too low on silicon, on average, and 0.5 eV too high on germanium. Barriers for holes were 0.7 eV too high on average, and Al₂O₃'s and HfO₂'s on silicon 0.9 to 2.3 eV too high. Nine of the alloy channels weren't compared, SiGe among them. The channel's gap, which the barrier for electrons subtracts, is unchecked, as are the density, the permittivity and the bonds.", "properties": {}}, "caveats": ["The potential feels no long-range field, and it sets where the ions near the interface end up, and so the interface's dipole. Melting eight pairs again in r²SCAN moved their mean barriers by up to 0.7 eV, and the standard errors leave that out.", "A stack has a gap if r²SCAN gives it over 0.3 eV at its one k-point. The others are averaged in, and the mean is unsound if they are the majority.", "By our own rule, a cell is partly crystallised if its cations' strongest Bragg peak is over half a perfect crystal's. Glassy ones have 0.15 to 0.4 of it, and some lie between.", "The hybrid's gaps of these glasses can miss those of real films by about 2 eV either way. Silica's is 9.9 eV against a measured 8.9 (Afanas'ev and Stesmans, 2000)."], "against_photoemission": "This very pair wasn't compared. In the check's TiO₂ on Si, the barrier for holes is 1.13 eV above one group's measured value. Nitrogen moves the valence edge, and this design may miss by another amount.", "this_stack": {"electron_barrier_ev": 0.745, "hole_barrier_ev": 2.376, "r2scan_gap_at_one_k_point_ev": 0.892}, "mean_of_all_stacks": {"electron_barrier_ev": 0.541, "hole_barrier_ev": 2.58, "percent_with_a_gap": 100.0}, "partly_crystallised": false, "strongest_bragg_peak_of_the_cations": 0.284, "mean_atom_of_the_channel_faces": {"bonds_to_insulator_anions": 2.0, "bonds_to_insulator_cations": 0.125, "bonds_along_the_face": 0.0, "share_with_under_four_bonds": 0.0}, "largest_force_left_ev_angstrom": 0.035, "quench_ps": 13.8, "structure_from_learned_potential": {"lattice_angstrom": [[10.88, 0.0, 0.0], [0.0, 10.88, 0.0], [0.0, 0.0, 29.799]], "sites_fractional": [["Si", 0.9676, 0.9687, 0.4606], ["Si", 0.2675, 0.2747, 0.454], ["Si", 0.0214, 0.518, 0.4558], ["Si", 0.2115, 0.741, 0.4609], ["Si", 0.5352, 0.0255, 0.4603], ["Si", 0.7234, 0.2372, 0.4531], ["Si", 0.4711, 0.4858, 0.4536], ["Si", 0.7656, 0.7569, 0.452], ["Si", 0.1242, 0.3761, 0.4093], ["Si", 0.3815, 0.1245, 0.414], ["Si", 0.1137, 0.8776, 0.4118], ["Si", 0.3657, 0.6373, 0.4136], ["Si", 0.6162, 0.378, 0.4091], ["Si", 0.8753, 0.1256, 0.4139], ["Si", 0.6234, 0.8754, 0.4115], ["Si", 0.8786, 0.6205, 0.4091], ["Si", 0.9986, 0.2477, 0.3661], ["Si", 0.2509, 0.0004, 0.3679], ["Si", 0.9997, 0.7494, 0.3641], ["Si", 0.2499, 0.5047, 0.3654], ["Si", 0.4967, 0.2478, 0.3644], ["Si", 0.7512, 0.0006, 0.3662], ["Si", 0.4972, 0.7518, 0.3663], ["Si", 0.7492, 0.4982, 0.3651], ["Si", 0.125, 0.125, 0.3195], ["Si", 0.375, 0.375, 0.3195], ["Si", 0.125, 0.625, 0.3195], ["Si", 0.375, 0.875, 0.3195], ["Si", 0.625, 0.125, 0.3195], ["Si", 0.875, 0.375, 0.3195], ["Si", 0.625, 0.625, 0.3195], ["Si", 0.875, 0.875, 0.3195], ["Si", 0.0, 0.0, 0.2738], ["Si", 0.25, 0.25, 0.2738], ["Si", 0.0, 0.5, 0.2738], ["Si", 0.25, 0.75, 0.2738], ["Si", 0.5, 0.0, 0.2738], ["Si", 0.75, 0.25, 0.2738], ["Si", 0.5, 0.5, 0.2738], ["Si", 0.75, 0.75, 0.2738], ["Si", 0.125, 0.375, 0.2282], ["Si", 0.375, 0.125, 0.2282], ["Si", 0.125, 0.875, 0.2282], ["Si", 0.375, 0.625, 0.2282], ["Si", 0.625, 0.375, 0.2282], ["Si", 0.875, 0.125, 0.2282], ["Si", 0.625, 0.875, 0.2282], ["Si", 0.875, 0.625, 0.2282], ["Si", 0.0, 0.25, 0.1826], ["Si", 0.25, 0.0, 0.1826], ["Si", 0.0, 0.75, 0.1826], ["Si", 0.25, 0.5, 0.1826], ["Si", 0.5, 0.25, 0.1826], ["Si", 0.75, 0.0, 0.1826], ["Si", 0.5, 0.75, 0.1826], ["Si", 0.75, 0.5, 0.1826], ["Si", 0.125, 0.125, 0.1369], ["Si", 0.375, 0.375, 0.1369], ["Si", 0.125, 0.625, 0.1369], ["Si", 0.375, 0.875, 0.1369], ["Si", 0.625, 0.125, 0.1369], ["Si", 0.875, 0.375, 0.1369], ["Si", 0.625, 0.625, 0.1369], ["Si", 0.875, 0.875, 0.1369], ["Si", 0.999, 0.0031, 0.0897], ["Si", 0.2463, 0.2474, 0.0908], ["Si", 0.0029, 0.4976, 0.0899], ["Si", 0.2412, 0.7541, 0.0898], ["Si", 0.5038, 0.9966, 0.09], ["Si", 0.7443, 0.2531, 0.0906], ["Si", 0.4968, 0.5058, 0.091], ["Si", 0.7448, 0.7529, 0.089], ["Si", 0.1168, 0.3613, 0.0419], ["Si", 0.3751, 0.1217, 0.0473], ["Si", 0.1217, 0.8827, 0.0407], ["Si", 0.3611, 0.6219, 0.0452], ["Si", 0.6237, 0.3858, 0.0448], ["Si", 0.8635, 0.1218, 0.0448], ["Si", 0.6167, 0.8721, 0.0381], ["Si", 0.8795, 0.6297, 0.0465], ["Si", 0.954, 0.2637, 0.9963], ["Si", 0.2702, 0.9919, 0.996], ["Si", 0.9771, 0.7693, 0.9971], ["Si", 0.2676, 0.465, 0.0001], ["Si", 0.4838, 0.2652, 0.0048], ["Si", 0.7717, 0.9808, 0.9938], ["Si", 0.4547, 0.7632, 0.9966], ["Si", 0.7708, 0.4953, 0.0006], ["Ti", 0.4202, 0.0542, 0.5559], ["O", 0.5054, 0.5445, 0.7037], ["O", 0.0375, 0.8984, 0.8767], ["O", 0.8288, 0.3357, 0.6721], ["Ti", 0.4311, 0.3889, 0.6852], ["O", 0.4554, 0.3398, 0.7413], ["O", 0.0175, 0.0342, 0.7172], ["O", 0.2332, 0.0625, 0.9498], ["O", 0.3194, 0.9297, 0.7048], ["O", 0.3088, 0.7014, 0.7668], ["O", 0.9857, 0.5016, 0.7096], ["La", 0.2718, 0.6152, 0.5683], ["N", 0.4405, 0.5187, 0.8095], ["N", 0.6468, 0.1651, 0.8676], ["Ti", 0.0391, 0.7263, 0.8878], ["O", 0.0706, 0.2807, 0.6841], ["La", 0.1831, 0.0778, 0.6721], ["O", 0.0734, 0.9285, 0.6058], ["Ti", 0.241, 0.2535, 0.5595], ["O", 0.6333, 0.7735, 0.572], ["O", 0.6381, 0.113, 0.6777], ["O", 0.3948, 0.2301, 0.6592], ["O", 0.974, 0.5342, 0.8816], ["La", 0.0534, 0.1099, 0.7885], ["O", 0.9104, 0.4582, 0.7949], ["La", 0.6508, 0.7622, 0.9049], ["N", 0.2036, 0.9244, 0.7957], ["O", 0.9059, 0.7824, 0.5724], ["O", 0.5602, 0.778, 0.6731], ["O", 0.3925, 0.2657, 0.8882], ["Ti", 0.9689, 0.2695, 0.6284], ["O", 0.7732, 0.3072, 0.4991], ["La", 0.3492, 0.5704, 0.8935], ["O", 0.7192, 0.6922, 0.5001], ["Ti", 0.5566, 0.4689, 0.7686], ["Ti", 0.866, 0.3998, 0.5448], ["O", 0.484, 0.5797, 0.5873], ["O", 0.9205, 0.4332, 0.6041], ["O", 0.2, 0.2319, 0.4997], ["Ti", 0.5294, 0.8385, 0.6168], ["O", 0.3778, 0.7945, 0.6082], ["O", 0.1158, 0.2249, 0.6035], ["O", 0.1386, 0.3845, 0.7728], ["Ti", 0.5569, 0.994, 0.824], ["O", 0.413, 0.2177, 0.5589], ["O", 0.5839, 0.3625, 0.6471], ["Ti", 0.153, 0.7674, 0.7754], ["O", 0.4696, 0.732, 0.859], ["O", 0.7428, 0.5602, 0.9515], ["O", 0.5468, 0.1953, 0.9626], ["Ti", 0.1286, 0.4136, 0.7131], ["O", 0.6431, 0.3437, 0.7983], ["La", 0.1749, 0.2685, 0.9169], ["O", 0.7531, 0.0359, 0.9432], ["O", 0.1981, 0.4324, 0.8575], ["Ti", 0.6025, 0.5987, 0.5499], ["O", 0.7897, 0.9937, 0.5591], ["Ti", 0.7364, 0.4334, 0.6349], ["Ti", 0.8054, 0.1662, 0.9024], ["La", 0.3147, 0.7119, 0.6848], ["O", 0.51, 0.0102, 0.6082], ["O", 0.5187, 0.5474, 0.4998], ["O", 0.4887, 0.6885, 0.9512], ["O", 0.4764, 0.9934, 0.8856], ["Ti", 0.0624, 0.4944, 0.8252], ["O", 0.4805, 0.8827, 0.786], ["Ti", 0.4582, 0.6951, 0.8002], ["O", 0.2451, 0.4128, 0.5652], ["O", 0.6493, 0.2033, 0.5828], ["O", 0.4238, 0.097, 0.8071], ["O", 0.803, 0.3367, 0.8916], ["Ti", 0.6557, 0.6602, 0.704], ["O", 0.7292, 0.4945, 0.7354], ["Ti", 0.5103, 0.1564, 0.9035], ["O", 0.7908, 0.7419, 0.7217], ["Ti", 0.744, 0.1565, 0.5405], ["O", 0.178, 0.1579, 0.8526], ["O", 0.709, 0.5752, 0.8604], ["O", 0.9094, 0.9019, 0.7926], ["O", 0.3613, 0.876, 0.9803], ["O", 0.6043, 0.659, 0.7694], ["O", 0.2474, 0.1386, 0.7479], ["La", 0.331, 0.2925, 0.809], ["O", 0.37, 0.3806, 0.4666], ["La", 0.9661, 0.687, 0.6593], ["O", 0.9711, 0.2064, 0.9459], ["O", 0.2102, 0.7292, 0.8858], ["La", 0.8246, 0.6682, 0.7971], ["N", 0.6467, 0.1222, 0.4818], ["O", 0.0444, 0.0018, 0.507], ["O", 0.7414, 0.5897, 0.6526], ["Ti", 0.907, 0.9645, 0.6084], ["O", 0.8924, 0.2379, 0.5633], ["N", 0.0618, 0.6603, 0.8142], ["Ti", 0.5501, 0.1798, 0.6376], ["O", 0.8633, 0.8632, 0.9838], ["O", 0.3757, 0.3609, 0.9867], ["La", 0.8087, 0.0154, 0.716], ["Ti", 0.7309, 0.2059, 0.8111], ["O", 0.8653, 0.3833, 0.9869], ["O", 0.6949, 0.899, 0.8462], ["Ti", 0.3341, 0.9924, 0.7633], ["Ti", 0.7872, 0.8249, 0.5379], ["O", 0.8621, 0.7583, 0.8738], ["O", 0.8441, 0.8798, 0.6519], ["N", 0.2567, 0.0427, 0.5641], ["N", 0.8574, 0.8659, 0.4773], ["O", 0.1276, 0.6174, 0.4717], ["Ti", 0.8748, 0.9268, 0.8496], ["O", 0.6682, 0.0747, 0.7818], ["O", 0.7176, 0.4751, 0.5672], ["O", 0.9075, 0.1122, 0.6387], ["O", 0.2743, 0.4644, 0.6859], ["O", 0.4659, 0.9686, 0.5043], ["Ti", 0.1473, 0.9307, 0.5484], ["Ti", 0.8124, 0.4977, 0.8973], ["O", 0.2221, 0.797, 0.513], ["O", 0.2189, 0.4948, 0.9502], ["O", 0.0245, 0.714, 0.9499], ["O", 0.1076, 0.7494, 0.717], ["N", 0.8759, 0.1094, 0.8511], ["Ti", 0.8591, 0.3943, 0.7383], ["La", 0.2568, 0.9458, 0.8775], ["O", 0.8557, 0.2313, 0.7608], ["O", 0.9647, 0.4719, 0.5037], ["O", 0.1612, 0.6581, 0.6293]]}, "structure_after_r2scan": {"lattice_angstrom": [[10.88, 0.0, 0.0], [0.0, 10.88, 0.0], [0.0, 0.0, 29.799]], "sites_fractional": [["Si", 0.9726, 0.9667, 0.4619], ["Si", 0.2704, 0.2747, 0.4528], ["Si", 0.0264, 0.5177, 0.4564], ["Si", 0.2161, 0.7386, 0.4601], ["Si", 0.5409, 0.0243, 0.4612], ["Si", 0.731, 0.237, 0.4529], ["Si", 0.471, 0.4863, 0.4554], ["Si", 0.7697, 0.7558, 0.4526], ["Si", 0.1266, 0.3764, 0.409], ["Si", 0.386, 0.1236, 0.4148], ["Si", 0.1162, 0.8767, 0.412], ["Si", 0.3688, 0.6363, 0.4137], ["Si", 0.6185, 0.3794, 0.411], ["Si", 0.8807, 0.125, 0.4144], ["Si", 0.626, 0.8731, 0.4125], ["Si", 0.8819, 0.6192, 0.4099], ["Si", 0.0001, 0.2484, 0.3656], ["Si", 0.2527, 0.0012, 0.368], ["Si", 0.0005, 0.7494, 0.3642], ["Si", 0.2511, 0.5057, 0.3651], ["Si", 0.4989, 0.2494, 0.3649], ["Si", 0.7525, 0.0008, 0.3666], ["Si", 0.4989, 0.7523, 0.3662], ["Si", 0.75, 0.4986, 0.3655], ["Si", 0.125, 0.125, 0.3195], ["Si", 0.375, 0.375, 0.3195], ["Si", 0.125, 0.625, 0.3195], ["Si", 0.375, 0.875, 0.3195], ["Si", 0.625, 0.125, 0.3195], ["Si", 0.875, 0.375, 0.3195], ["Si", 0.625, 0.625, 0.3195], ["Si", 0.875, 0.875, 0.3195], ["Si", 0.0, 0.0, 0.2738], ["Si", 0.25, 0.25, 0.2738], ["Si", 0.0, 0.5, 0.2738], ["Si", 0.25, 0.75, 0.2738], ["Si", 0.5, 0.0, 0.2738], ["Si", 0.75, 0.25, 0.2738], ["Si", 0.5, 0.5, 0.2738], ["Si", 0.75, 0.75, 0.2738], ["Si", 0.125, 0.375, 0.2282], ["Si", 0.375, 0.125, 0.2282], ["Si", 0.125, 0.875, 0.2282], ["Si", 0.375, 0.625, 0.2282], ["Si", 0.625, 0.375, 0.2282], ["Si", 0.875, 0.125, 0.2282], ["Si", 0.625, 0.875, 0.2282], ["Si", 0.875, 0.625, 0.2282], ["Si", 0.0, 0.25, 0.1826], ["Si", 0.25, 0.0, 0.1826], ["Si", 0.0, 0.75, 0.1826], ["Si", 0.25, 0.5, 0.1826], ["Si", 0.5, 0.25, 0.1826], ["Si", 0.75, 0.0, 0.1826], ["Si", 0.5, 0.75, 0.1826], ["Si", 0.75, 0.5, 0.1826], ["Si", 0.125, 0.125, 0.1369], ["Si", 0.375, 0.375, 0.1369], ["Si", 0.125, 0.625, 0.1369], ["Si", 0.375, 0.875, 0.1369], ["Si", 0.625, 0.125, 0.1369], ["Si", 0.875, 0.375, 0.1369], ["Si", 0.625, 0.625, 0.1369], ["Si", 0.875, 0.875, 0.1369], ["Si", 0.0022, 0.0008, 0.0904], ["Si", 0.249, 0.246, 0.0915], ["Si", 0.0048, 0.4964, 0.0907], ["Si", 0.2443, 0.7519, 0.0899], ["Si", 0.506, 0.9947, 0.0907], ["Si", 0.747, 0.2518, 0.0909], ["Si", 0.4994, 0.5038, 0.0911], ["Si", 0.7473, 0.7521, 0.0894], ["Si", 0.1225, 0.3627, 0.0432], ["Si", 0.3792, 0.1209, 0.0484], ["Si", 0.127, 0.8828, 0.0412], ["Si", 0.3664, 0.6211, 0.0452], ["Si", 0.6287, 0.3855, 0.0449], ["Si", 0.87, 0.1217, 0.0461], ["Si", 0.6226, 0.8732, 0.0387], ["Si", 0.8835, 0.6294, 0.0474], ["Si", 0.9652, 0.2626, 0.9986], ["Si", 0.2785, 0.9899, 0.9972], ["Si", 0.9822, 0.7691, 0.9988], ["Si", 0.2737, 0.4629, 0.0008], ["Si", 0.49, 0.2623, 0.0062], ["Si", 0.7789, 0.9815, 0.9954], ["Si", 0.4646, 0.7621, 0.998], ["Si", 0.7795, 0.493, 0.0013], ["Ti", 0.4373, 0.0717, 0.5571], ["O", 0.528, 0.5387, 0.7031], ["O", 0.0559, 0.8951, 0.8785], ["O", 0.8476, 0.334, 0.6746], ["Ti", 0.4547, 0.3832, 0.686], ["O", 0.4829, 0.3347, 0.7419], ["O", 0.0398, 0.0256, 0.7176], ["O", 0.2454, 0.0598, 0.9503], ["O", 0.338, 0.9225, 0.7061], ["O", 0.327, 0.6945, 0.7667], ["O", 0.0076, 0.4943, 0.7105], ["La", 0.2877, 0.6064, 0.5647], ["N", 0.4627, 0.5122, 0.8105], ["N", 0.6677, 0.1711, 0.8689], ["Ti", 0.057, 0.7237, 0.8903], ["O", 0.0891, 0.2721, 0.6839], ["La", 0.2026, 0.0701, 0.6722], ["O", 0.0913, 0.9222, 0.6042], ["Ti", 0.2389, 0.2536, 0.5559], ["O", 0.6408, 0.7691, 0.573], ["O", 0.6635, 0.1008, 0.6791], ["O", 0.4168, 0.2219, 0.6626], ["O", 0.9948, 0.5371, 0.8815], ["La", 0.0747, 0.1052, 0.7889], ["O", 0.9315, 0.4591, 0.7959], ["La", 0.668, 0.7574, 0.9057], ["N", 0.2242, 0.9206, 0.7963], ["O", 0.9152, 0.7771, 0.5726], ["O", 0.5728, 0.7748, 0.6729], ["O", 0.4121, 0.2697, 0.8887], ["Ti", 0.9797, 0.261, 0.6295], ["O", 0.7811, 0.3027, 0.5], ["La", 0.3684, 0.5631, 0.8951], ["O", 0.7237, 0.6886, 0.5004], ["Ti", 0.581, 0.4653, 0.7691], ["Ti", 0.8702, 0.3963, 0.545], ["O", 0.4966, 0.5717, 0.5907], ["O", 0.93, 0.4274, 0.605], ["O", 0.1961, 0.2276, 0.4968], ["Ti", 0.5366, 0.8381, 0.6172], ["O", 0.3874, 0.7877, 0.6091], ["O", 0.1218, 0.2171, 0.6024], ["O", 0.1567, 0.3773, 0.7732], ["Ti", 0.5759, 0.9919, 0.8244], ["O", 0.409, 0.2345, 0.5551], ["O", 0.6082, 0.3504, 0.6475], ["Ti", 0.1734, 0.765, 0.7738], ["O", 0.4854, 0.7257, 0.8604], ["O", 0.7581, 0.5574, 0.9514], ["O", 0.555, 0.1931, 0.9641], ["Ti", 0.1485, 0.4038, 0.7131], ["O", 0.672, 0.3435, 0.7978], ["La", 0.192, 0.2637, 0.917], ["O", 0.7655, 0.0392, 0.9449], ["O", 0.2167, 0.4302, 0.8576], ["Ti", 0.609, 0.5958, 0.5512], ["O", 0.7984, 0.9881, 0.5609], ["Ti", 0.7569, 0.4317, 0.6361], ["Ti", 0.8272, 0.1663, 0.9044], ["La", 0.3341, 0.6992, 0.6838], ["O", 0.5074, 0.0083, 0.6122], ["O", 0.5114, 0.5502, 0.5028], ["O", 0.5031, 0.689, 0.9526], ["O", 0.4938, 0.9962, 0.8857], ["Ti", 0.0838, 0.4945, 0.8251], ["O", 0.4977, 0.8786, 0.7887], ["Ti", 0.4748, 0.6871, 0.8012], ["O", 0.2272, 0.4141, 0.5616], ["O", 0.6322, 0.178, 0.5785], ["O", 0.4461, 0.0961, 0.8063], ["O", 0.8297, 0.3366, 0.8923], ["Ti", 0.6729, 0.6611, 0.7041], ["O", 0.7518, 0.4992, 0.7371], ["Ti", 0.5285, 0.1584, 0.9039], ["O", 0.8016, 0.7499, 0.7236], ["Ti", 0.7461, 0.1475, 0.54], ["O", 0.1999, 0.1525, 0.8533], ["O", 0.7289, 0.5738, 0.8606], ["O", 0.9267, 0.8997, 0.7937], ["O", 0.37, 0.8742, 0.9822], ["O", 0.619, 0.6569, 0.7694], ["O", 0.2671, 0.1339, 0.7483], ["La", 0.3507, 0.2898, 0.8086], ["O", 0.3688, 0.3817, 0.4685], ["La", 0.9901, 0.6772, 0.6568], ["O", 0.9873, 0.2061, 0.9484], ["O", 0.2268, 0.724, 0.8903], ["La", 0.8451, 0.6661, 0.797], ["N", 0.6561, 0.1198, 0.4807], ["O", 0.0504, 0.9986, 0.5085], ["O", 0.7608, 0.5877, 0.6543], ["Ti", 0.9246, 0.9565, 0.6077], ["O", 0.8827, 0.2341, 0.5678], ["N", 0.0845, 0.6604, 0.8137], ["Ti", 0.5697, 0.1696, 0.6411], ["O", 0.8674, 0.8611, 0.9849], ["O", 0.3807, 0.3567, 0.9882], ["La", 0.8321, 0.9985, 0.7173], ["Ti", 0.7525, 0.2019, 0.8124], ["O", 0.8738, 0.3801, 0.9892], ["O", 0.7129, 0.9002, 0.8495], ["Ti", 0.3543, 0.9882, 0.7634], ["Ti", 0.7945, 0.8204, 0.5387], ["O", 0.8801, 0.7561, 0.874], ["O", 0.8708, 0.8702, 0.6524], ["N", 0.2734, 0.0446, 0.5631], ["N", 0.8611, 0.8646, 0.4784], ["O", 0.1314, 0.6173, 0.4736], ["Ti", 0.8938, 0.9236, 0.851], ["O", 0.6907, 0.0702, 0.7833], ["O", 0.7273, 0.4743, 0.5683], ["O", 0.9224, 0.103, 0.6396], ["O", 0.2966, 0.4566, 0.6878], ["O", 0.4794, 0.9743, 0.5081], ["Ti", 0.1647, 0.9313, 0.5468], ["Ti", 0.8334, 0.4973, 0.8974], ["O", 0.2371, 0.7956, 0.5119], ["O", 0.2282, 0.4893, 0.9501], ["O", 0.0322, 0.7127, 0.952], ["O", 0.1266, 0.7427, 0.7152], ["N", 0.8971, 0.107, 0.8536], ["Ti", 0.8777, 0.3908, 0.7401], ["La", 0.276, 0.9403, 0.8781], ["O", 0.8816, 0.2295, 0.7634], ["O", 0.9686, 0.4698, 0.5042], ["O", 0.1805, 0.6443, 0.6283]]}, "definitions": "The barrier for holes is the channel's valence edge less the insulator's, and that for electrons is the insulator's conduction edge less the channel's. By our own rule, the glass's valence edge passes over one filled level for every 20 anions, which in oxides usually puts it 0.2 to 0.7 eV under the highest, and with nitrogen can put it further. Its conduction edge passes over up to as many empty levels that are spread over fewer than ten atoms.", "run_times": ["r²SCAN and HSE06 on the channel's crystal in our DFT code (8 atoms): 26 s on 16 vCPUs (Intel Xeon).", "melt, quench and vibrations of the glass with PET-MAD, 6 runs (102 atoms): 1,131 to 2,560 s each on 4 vCPUs (AMD EPYC, Intel Xeon).", "r²SCAN relaxation of the glass in our DFT code, 6 runs (102 atoms): 212 to 563 s each on 16 vCPUs (AMD EPYC, Intel Xeon).", "levels of the glass in our DFT code, once with HSE06 and twice with dielectric-dependent PBE0, 6 runs (102 atoms): 344 to 578 s each on 16 vCPUs (AMD EPYC, Intel Xeon).", "melt and quench of the insulator on the channel with PET-MAD, 10 runs (214 atoms): 973 to 1,450 s each on 16 vCPUs (AMD EPYC, Intel Xeon).", "r²SCAN relaxation of the stack in our DFT code, 10 runs (214 atoms): 121 to 235 s each on 16 vCPUs (AMD EPYC, Intel Xeon)."]}